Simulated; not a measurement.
{"formula": "Nb6W", "space_group": "R-3", "property": "relaxed structure and formation energy", "method": {"name": "r²SCAN", "program": "dft", "known_error": "On alloys and other crystals with few anions or none in our tests, it missed measured formation enthalpies by 0.05 eV per atom and volumes by 1.5% on average. Its competing phases and elements may have used any of our builds. Put on one zero, their energies agreed within 0.13 meV per atom in nine of ten, but about one magnetic run in fifty ended in another state."}, "notes": ["A learned potential took the relaxation's first steps, and DFT finished it. No distortion of lower symmetry was looked for, except any that an order of spins or orbitals brings, so the crystal may be unstable against one.", "The values with spin–orbit coupling rest on a further run, with no atom moved. All the others leave it out.", "The hull is built from a list of measured and predicted phases of these elements, in the same method. Most of those were relaxed by a learned potential and then loosely by DFT, which in a few left the potential's cell as it was.", "In our tests the cohesive energies of 22 transition metals missed by 0.4 eV per atom on average, and a compound carries its elements' errors in proportion.", "The states at the Fermi level are averaged over about 0.1 eV.", "The formation energy is relative to bcc Nb and bcc W.", "Our list of phases has no other structure of this formula, so none was compared."], "structure": {"cell": {"a": 12.267, "c": 2.842}, "sites": [["Nb", "18f", 0.048, 0.2358, 0.67], ["W", "3a", 0, 0, 0]], "relaxed_in": "r²SCAN", "before_relaxation": {"source": "a guess, made by putting other elements into another crystal's structure, and relaxing or resizing it with learned potentials", "space_group": "R-3", "cell": {"a": 12.416, "c": 2.807}, "sites": [["Nb", "18f", 0.0478, 0.2344, 0.6677], ["W", "3a", 0, 0, 0]]}}, "values": {"formation_energy_eV_per_atom": -0.006, "energy_above_hull_meV_per_atom": 11, "cohesive_energy_eV_per_atom": 6.66, "band_gap_eV": 0.0, "states_at_fermi_level_per_eV_per_atom": 1.19, "unenhanced_sommerfeld_coefficient_mJ_per_K2_per_mol_of_atoms": 2.8, "density_g_per_cm3": 9.97, "volume_Å3_per_atom": 17.63, "magnetic_order": "none", "formation_energy_with_spin_orbit_eV_per_atom": -0.002, "band_gap_with_spin_orbit_eV": 0.0, "states_at_fermi_level_with_spin_orbit_per_eV_per_atom": 1.19, "dimensions_of_bonding": 3, "is_polar": false, "nearest_neighbours_Å": {"Nb–W": 2.81}, "neighbours": {"Nb": "2 W at 2.81 and 3.26 Å and 12 Nb (7 at 2.82 to 2.89 and 5 at 3.24 to 3.32 Å)", "W": "12 Nb (6 at 2.81 and 6 at 3.26 Å) and 2 W at 2.84 Å"}, "lowest_mixture_of_other_formulas": [{"formula": "Nb", "share_of_atoms": 0.714}, {"formula": "NbW", "space_group": "Fd-3m", "share_of_atoms": 0.286, "formation_energy_eV_per_atom": -0.058, "structure_is_from": "OQMD"}], "energy_above_that_mixture_meV_per_atom": 11}, "notes_on_the_results": {"notes": ["The relaxed crystal is itself among the listed phases, one built by analogy with a form of Ta₆W.", "No lower state came from starting with parallel or opposed spins."]}, "run_times": {"relaxation_and_ground_state": ["The learned potential PET-MAD, first guess at the structure, which DFT may not use (7 atoms): 7 s on 4 vCPUs (AMD EPYC).", "r²SCAN single point, 9 runs (7 atoms): from 6 s (270 k-points, light settings) to 20 s (270 k-points, spin-polarised, light settings) on 4 vCPUs (Intel Xeon), summing to 2.0 min.", "r²SCAN single point, 7 runs (spin-polarised, light settings): from 6 s to 16 s (both of those: 7 atoms, 270 k-points) on 16 vCPUs, summing to 73 s.", "r²SCAN relaxation, 2 runs (7 atoms): 14 s (350 k-points, 9 steps) and 25 s (864 k-points, 7 steps) on 16 vCPUs (Intel Xeon).", "r²SCAN single point with band energies (7 atoms, 448 k-points, bands at 354 k-points): 7 s on 16 vCPUs (Intel Xeon).", "r²SCAN single point with density of states (7 atoms, 160 k-points, 1,280-point k-mesh for the density of states): 7 s on 16 vCPUs (Intel Xeon).", "r²SCAN+SOC single point with density of states (7 atoms, 160 k-points, 1,280-point k-mesh for the density of states): 24 s on 16 vCPUs (Intel Xeon).", "Together these used 48 vCPU-minutes."]}}